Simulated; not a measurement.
{"material": "amorphous SiO₂/largely crystalline HfO₂ with an oxide layer of La", "family": "dipole layers between amorphous silica and largely crystalline hafnia", "design": {"dopant": "La", "codopant": null, "share": 50}, "added_cations_1e14_per_cm2": {"La": 7.26}, "method": "Learned potentials made this structure. NEP89 quenched the two films, and PET-MAD relaxed them, and then, with every mass set to 25 u, melted the middle of the stack at 5000 K, held it at 3200 K for 4.5 ps, cooled it to 1400 K in 9 ps and then to 100 K, and relaxed it. r²SCAN at 500 eV (PAW, Γ point, dipole correction) then relaxed it for up to 12 steps, towards 0.12 eV/Å. Atoms tagged 0 stayed where the potentials put them, and those tagged 2 moved as one body. The undoped stacks' and crystalline oxides' values were calculated beforehand in the DFT code, with the same PAW files. A threshold shift is the vacuum step of a blank, which is the same stack with a layer of HfO₂, less this stack's.", "check_against_measurements": "This method missed its check: for six elements, differences between mean shifts were 0.32 V off, where 0.25 was allowed and predicting no change gives 0.44. That supports a large change's direction, and not its size. The other quantities are unchecked.", "limits": "There is no silicon channel, gate metal or fixed charge, and the layer was put at the interface by hand. The potentials have no explicit long-range electrostatics. PET-MAD's energies favour large dipoles more than r²SCAN's do, so it probably exaggerates differences between layers. The slab's free faces can set its gap. The melt's height is fixed by an assumed volume for each oxide, which the added thickness mostly repeats.", "note": "This is one small glass. Its step scatters from glass to glass by 0.6 to 1.2 V, depending on the layer, so only the mean of many is a prediction. A state's shares are as the DFT code divides it among the atoms, and another division would give other shares.", "zero_of_the_shifts": "The blank only adds HfO₂ to HfO₂, which should shift nothing, yet its vacuum step lies 0.26 ± 0.05 V from that of the stack with no layer, for an unknown cause. So the zero of these shifts is unsure by about that much, and those from the blank were mostly more negative than the measured ones.", "threshold_shift_of_all_cells_V": {"mean": -0.573, "standard_error": 0.06, "cells": 127, "mean_from_the_stack_with_no_layer": -0.309}, "r2SCAN": {"vacuum_step_hafnia_less_silica_eV": -1.202, "slab_gap_eV": 4.028, "highest_filled_state_shares": {"O": 0.94, "Si": 0.01, "Hf": 0.02, "La": 0.02}, "lowest_empty_state_shares": {"O": 0.4, "Si": 0.0, "Hf": 0.6, "La": 0.0}, "threshold_shift_V": -0.164, "largest_force_left_eV_per_angstrom": 0.138, "dopants": {"La": {"effective_coordination_number": 5.56, "oxygen_bond_angstrom": 2.455, "share_of_its_oxygens_on_Si": 0.54, "share_of_its_oxygens_on_Hf": 0.51}}, "Si_O_Si_bridges": 40, "oxygens_on_one_Si": 16, "O_O_bonds": 0}, "structure_from_the_learned_potentials": {"cell_angstrom": [10.5, 10.5, 30.0], "elements": "O O O O O Si Si O Si Si Si Si O O O O O O Si O O O Si O Si Si O Si Si O O O O O O Si O O O O Si O O O O Si Si Si O O O Si Si Si O O O O O O O Si O O O Si O O Si Si O O Hf O O O Hf Hf O O O O Hf O O Hf O O Hf O Hf O O O Hf O O O O O Hf Hf O O O O O O O Hf O O O O O O O Hf Hf Hf Hf O O O O O Hf O O Hf Hf O O Hf Hf O O Hf Hf O Hf Hf O O O O La O La O La O La O O O La O La La La O O O", "tags": "00011101110100101100001110110011101000110001010010101100001001111000111112211211212111211122221112222112222221121112112221112222221211211211122111111111111111111111", "positions_angstrom": [[0.65, 7.372, 8.913], [7.923, 1.244, 9.142], [8.606, 9.774, 6.128], [7.276, 7.668, 16.788], [2.913, 0.234, 11.267], [8.241, 6.392, 10.118], [7.054, 9.508, 6.571], [7.067, 6.072, 11.213], [8.071, 2.842, 9.546], [6.152, 4.628, 11.381], [3.577, 5.791, 7.504], [4.078, 7.915, 12.462], [9.646, 9.429, 8.436], [1.666, 3.479, 5.576], [8.835, 7.928, 10.394], [0.365, 2.667, 7.675], [1.005, 3.132, 14.469], [3.52, 7.113, 11.132], [6.63, 6.561, 7.307], [2.725, 1.775, 7.198], [2.504, 6.864, 6.904], [7.392, 6.573, 8.751], [8.006, 8.716, 15.724], [0.554, 1.132, 11.716], [9.411, 1.467, 11.874], [6.426, 0.661, 8.879], [5.463, 0.545, 10.158], [10.012, 3.501, 13.923], [10.016, 9.482, 6.868], [9.395, 3.806, 5.804], [9.208, 2.592, 10.685], [9.561, 5.472, 10.319], [4.964, 9.212, 11.828], [0.58, 0.2, 6.685], [8.49, 0.145, 11.918], [1.262, 1.297, 7.688], [8.175, 3.65, 8.117], [7.003, 2.709, 5.877], [6.823, 3.601, 10.272], [4.575, 4.808, 10.921], [0.353, 3.848, 6.528], [1.536, 0.612, 9.116], [5.041, 6.431, 7.595], [4.83, 1.258, 12.658], [3.737, 4.37, 6.758], [4.024, 3.906, 15.999], [5.783, 1.675, 6.187], [3.136, 2.977, 6.193], [9.208, 2.161, 13.345], [4.432, 2.27, 5.46], [8.599, 8.023, 14.37], [7.929, 3.869, 6.53], [3.188, 5.622, 10.552], [1.408, 0.212, 10.67], [6.676, 9.743, 8.144], [6.801, 7.912, 6.402], [5.627, 1.62, 7.821], [6.175, 0.134, 5.745], [5.341, 7.21, 13.232], [0.434, 5.36, 7.145], [0.163, 8.031, 6.451], [10.208, 8.494, 9.639], [0.632, 9.29, 10.691], [6.349, 4.118, 12.863], [0.164, 6.958, 12.29], [0.928, 6.899, 7.358], [2.892, 5.455, 8.935], [7.207, 5.324, 6.42], [4.552, 0.26, 11.464], [0.212, 5.532, 11.594], [1.752, 5.125, 11.143], [3.974, 3.314, 14.491], [5.334, 10.297, 16.567], [1.524, 0.01, 22.527], [10.268, 8.115, 24.538], [6.855, 3.966, 20.418], [0.257, 0.175, 17.042], [3.271, 1.426, 23.011], [1.635, 3.643, 19.12], [3.27, 6.043, 20.74], [6.772, 0.056, 24.482], [8.361, 8.865, 19.25], [10.269, 6.675, 23.014], [4.506, 3.55, 19.42], [6.7, 1.266, 16.534], [8.559, 4.994, 20.365], [5.019, 7.789, 22.724], [1.18, 6.362, 18.811], [10.153, 7.743, 19.279], [10.349, 9.131, 20.759], [5.02, 9.262, 24.112], [8.531, 5.261, 22.528], [3.27, 0.057, 24.484], [8.517, 7.787, 22.726], [1.508, 10.238, 20.397], [8.784, 1.103, 18.848], [8.853, 3.806, 18.642], [6.766, 8.115, 24.54], [5.02, 2.541, 22.72], [6.772, 5.306, 24.483], [5.02, 4.012, 24.111], [1.38, 5.17, 20.425], [5.622, 8.95, 19.2], [10.273, 5.306, 24.488], [3.27, 5.307, 24.485], [3.271, 8.117, 24.538], [8.531, 0.009, 22.528], [1.522, 5.259, 22.528], [10.272, 0.055, 24.485], [6.906, 7.466, 18.829], [10.319, 1.189, 20.888], [8.52, 2.538, 22.725], [10.269, 6.469, 20.917], [4.297, 0.687, 15.315], [3.238, 1.217, 20.796], [1.52, 7.788, 22.727], [0.019, 2.15, 17.141], [3.155, 2.275, 18.797], [3.269, 6.677, 23.013], [6.768, 6.676, 23.014], [1.52, 9.262, 24.113], [4.641, 0.816, 18.461], [10.242, 3.914, 20.758], [3.168, 9.13, 20.267], [5.025, 0.014, 22.527], [10.272, 2.865, 24.535], [8.521, 9.261, 24.113], [6.768, 2.866, 24.537], [1.523, 2.538, 22.724], [1.523, 4.011, 24.113], [8.619, 10.45, 20.424], [3.272, 2.866, 24.537], [4.405, 8.407, 16.637], [5.187, 5.155, 20.379], [6.769, 1.428, 23.012], [8.667, 6.37, 18.848], [0.935, 9.093, 18.389], [8.524, 4.011, 24.112], [4.874, 10.394, 20.327], [6.812, 6.547, 20.806], [10.282, 2.488, 19.183], [10.272, 1.425, 23.011], [5.021, 5.262, 22.526], [6.726, 0.772, 20.769], [2.922, 8.37, 13.444], [9.175, 9.578, 16.429], [2.552, 1.439, 14.064], [3.112, 2.891, 16.903], [7.396, 8.693, 12.534], [1.28, 10.407, 15.448], [5.342, 6.645, 15.48], [10.202, 4.382, 12.584], [6.817, 2.686, 18.243], [1.469, 0.995, 18.804], [5.293, 6.212, 18.63], [0.743, 6.692, 15.913], [3.213, 7.596, 18.402], [5.641, 3.97, 16.327], [6.207, 2.384, 14.323], [0.707, 8.057, 14.29], [0.666, 4.59, 16.495], [9.248, 4.19, 15.138], [6.675, 9.476, 15.109], [3.432, 5.415, 16.163]]}, "structure_after_r2SCAN": {"cell_angstrom": [10.5, 10.5, 30.0], "elements": "O O O O O Si Si O Si Si Si Si O O O O O O Si O O O Si O Si Si O Si Si O O O O O O Si O O O O Si O O O O Si Si Si O O O Si Si Si O O O O O O O Si O O O Si O O Si Si O O Hf O O O Hf Hf O O O O Hf O O Hf O O Hf O Hf O O O Hf O O O O O Hf Hf O O O O O O O Hf O O O O O O O Hf Hf Hf Hf O O O O O Hf O O Hf Hf O O Hf Hf O O Hf Hf O Hf Hf O O O O La O La O La O La O O O La O La La La O O O", "tags": "00011101110100101100001110110011101000110001010010101100001001111000111112211211212111211122221112222112222221121112112221112222221211211211122111111111111111111111", "positions_angstrom": [[0.65, 7.372, 8.913], [7.923, 1.244, 9.142], [8.606, 9.774, 6.128], [7.4, 7.321, 16.366], [2.914, 0.304, 11.248], [8.275, 6.356, 10.088], [7.054, 9.508, 6.571], [7.116, 6.047, 11.2], [8.094, 2.838, 9.547], [6.19, 4.628, 11.442], [3.577, 5.791, 7.504], [3.974, 7.891, 12.309], [9.646, 9.429, 8.436], [1.666, 3.479, 5.576], [8.867, 7.887, 10.386], [0.365, 2.667, 7.675], [1.071, 3.009, 14.197], [3.345, 6.987, 11.109], [6.63, 6.561, 7.307], [2.725, 1.775, 7.198], [2.504, 6.864, 6.904], [7.392, 6.573, 8.751], [8.124, 8.375, 15.328], [0.54, 1.096, 11.725], [9.406, 1.442, 11.816], [6.426, 0.661, 8.879], [5.436, 0.575, 10.112], [10.066, 3.46, 13.779], [10.016, 9.482, 6.868], [9.395, 3.806, 5.804], [9.288, 2.562, 10.615], [9.584, 5.412, 10.193], [4.884, 9.053, 11.496], [0.58, 0.2, 6.685], [8.45, 0.152, 11.836], [1.262, 1.297, 7.688], [8.175, 3.65, 8.117], [7.003, 2.709, 5.877], [6.882, 3.556, 10.378], [4.62, 4.761, 10.922], [0.353, 3.848, 6.528], [1.536, 0.612, 9.116], [5.041, 6.431, 7.595], [4.99, 0.956, 12.647], [3.737, 4.37, 6.758], [4.152, 3.575, 15.78], [5.783, 1.675, 6.187], [3.136, 2.977, 6.193], [9.141, 2.166, 13.27], [4.432, 2.27, 5.46], [8.631, 7.653, 13.961], [7.929, 3.869, 6.53], [3.183, 5.481, 10.543], [1.403, 0.216, 10.665], [6.676, 9.743, 8.144], [6.801, 7.912, 6.402], [5.627, 1.62, 7.821], [6.175, 0.134, 5.745], [5.211, 7.15, 13.062], [0.434, 5.36, 7.145], [0.163, 8.031, 6.451], [10.222, 8.487, 9.638], [0.65, 9.287, 10.684], [6.355, 4.25, 12.983], [0.393, 6.866, 12.05], [0.928, 6.899, 7.358], [2.892, 5.455, 8.935], [7.207, 5.324, 6.42], [4.545, 0.146, 11.37], [0.268, 5.414, 11.441], [1.774, 4.829, 11.064], [4.129, 3.06, 14.255], [5.518, 9.873, 16.341], [1.61, -0.36, 22.129], [10.354, 7.745, 24.139], [6.878, 3.691, 20.094], [0.239, -0.063, 16.8], [3.357, 1.056, 22.613], [1.725, 3.288, 18.809], [3.322, 5.682, 20.416], [6.858, -0.314, 24.084], [8.429, 8.462, 18.939], [10.355, 6.305, 22.616], [4.556, 3.241, 19.048], [6.898, 0.87, 16.287], [8.61, 4.654, 19.981], [5.105, 7.419, 22.326], [1.167, 5.94, 18.391], [10.203, 7.384, 18.899], [10.458, 8.765, 20.386], [5.106, 8.892, 23.714], [8.617, 4.891, 22.13], [3.356, -0.313, 24.086], [8.603, 7.417, 22.328], [1.646, 9.82, 19.989], [9.106, 0.574, 18.367], [8.856, 3.353, 18.389], [6.852, 7.745, 24.142], [5.106, 2.17, 22.322], [6.858, 4.935, 24.085], [5.106, 3.642, 23.713], [1.463, 4.848, 20.051], [5.849, 8.82, 18.514], [10.359, 4.936, 24.089], [3.356, 4.937, 24.087], [3.357, 7.747, 24.14], [8.617, -0.361, 22.13], [1.608, 4.889, 22.13], [10.358, -0.315, 24.087], [6.948, 7.129, 18.404], [10.402, 0.84, 20.52], [8.606, 2.168, 22.327], [10.334, 6.132, 20.527], [4.42, 0.409, 15.235], [3.339, 0.833, 20.402], [1.606, 7.418, 22.329], [0.178, 1.944, 16.823], [3.235, 1.926, 18.467], [3.355, 6.307, 22.615], [6.854, 6.306, 22.616], [1.606, 8.892, 23.715], [4.741, 0.545, 18.113], [10.325, 3.597, 20.41], [3.31, 8.765, 19.735], [5.111, -0.357, 22.129], [10.358, 2.495, 24.137], [8.607, 8.891, 23.715], [6.854, 2.496, 24.138], [1.609, 2.168, 22.325], [1.609, 3.641, 23.714], [8.748, 10.069, 20.034], [3.358, 2.496, 24.139], [4.663, 7.99, 16.056], [5.208, 4.892, 19.959], [6.855, 1.058, 22.614], [8.717, 6.0, 18.429], [0.974, 8.753, 18.014], [8.61, 3.641, 23.714], [4.953, 9.984, 19.882], [6.863, 6.266, 20.399], [10.396, 2.169, 18.876], [10.358, 1.054, 22.613], [5.107, 4.892, 22.128], [6.853, 0.435, 20.313], [2.868, 8.595, 13.2], [9.357, 9.137, 16.014], [2.663, 1.185, 13.976], [3.105, 2.61, 16.574], [7.289, 8.679, 12.352], [1.297, 10.188, 15.202], [5.707, 6.072, 15.002], [10.108, 4.383, 12.467], [6.838, 2.217, 18.088], [1.56, 0.64, 18.444], [5.331, 5.943, 18.234], [1.348, 6.61, 15.728], [3.031, 7.178, 17.376], [5.753, 3.519, 16.162], [6.359, 2.051, 14.219], [0.761, 7.953, 14.068], [0.89, 4.331, 16.273], [9.44, 4.203, 15.048], [6.877, 9.272, 14.734], [3.671, 5.118, 15.946]]}, "run_times": ["melt and quench of 2 cells with the learned potential PET-MAD, 64 runs (164 atoms): 2,375 to 5,383 s each on 4 vCPUs (AMD EPYC, Intel Xeon).", "r²SCAN relaxation, 128 runs (164 atoms): 133 to 978 s each on 16 vCPUs (AMD EPYC, Intel Xeon).", "HSE06 single point, 4 runs (164 atoms): 462 to 799 s each on 16 vCPUs (AMD EPYC, Intel Xeon)."]}